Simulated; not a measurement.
{"formula": "CaAuGe2", "space_group": "Cmcm", "property": "orbital make-up of the electronic states", "method": {"name": "r²SCAN, with Löwdin's projections of the states", "program": "our DFT code", "known_error": "In our tests on 61 crystals, our DFT code and VASP agreed within 0.05 eV on a centre and 1 point on a share nine times in ten, but another choice of orbitals often changes a share by 10 to 60% of itself, and typically moves a centre by 0.1 eV, or by 0.3 for an early metal's d and 0.7 for a metal's p."}, "notes": ["Our DFT code projects the states on free atoms' orbitals, made orthogonal by Löwdin's method, and our own script averages over energy, so counts and shares are approximate.", "A shell's centre is the mean energy of the middle 80% of its filled states, over all its element's atoms, and its marks are the means around their 10% and 90% points. Its count includes its share of the bonds, so a formally empty shell has one too.", "Energies are from the Fermi level, and states are counted down to −12 eV, or −17 for Ge 4s and Ge 4p. A shell may have gaps between its marks, so its centre is a mean and needn't be a level. Weight in a distant band can pull a mark far out, and the centre too.", "Densities of states are of both spins, and are converged to about 5%, except beside narrow peaks and in dips. Those at the Fermi level are averaged over about 0.1 eV, so beside a steep edge they take in its tail.", "The rest of the states lies in shells that aren't named, such as most elements' outer s, or in no orbital, as between the atoms. Most metals' empty p shells aren't projected on, so their neighbours' counts and shares take in part of that weight.", "The empty d shell of Ca is projected on for the shares, and not for the counts.", "The d shell of Ca is wide enough to take in part of the neighbours' states, so its weight at the Fermi level can be too high.", "These states are calculated without spin–orbit coupling, which would split Au 5d."], "values": {"filled_shells": {"Au 5d": {"electrons_per_atom": 9.6, "centre_eV": -5.52, "lower_mark_eV": -6.7, "upper_mark_eV": -3.8}, "Ge 4s": {"electrons_per_atom": 1.6, "centre_eV": -8.8, "lower_mark_eV": -11.5, "upper_mark_eV": -2.7}, "Ge 4p": {"electrons_per_atom": 3.2, "centre_eV": -3.46, "lower_mark_eV": -7.8, "upper_mark_eV": -0.8}}, "states_at_the_fermi_level_per_eV_per_atom": 0.27, "mean_states_per_eV_per_atom_in_ranges_from_the_fermi_level": {"−1.5 to 0 eV": 0.38, "−0.3 to 0 eV": 0.27, "0 to 0.3 eV": 0.32, "0 to 1.5 eV": 0.29}, "shares_at_the_fermi_level_percent": {"Ge 4p": 53, "Ca 3d": 20, "Ge 4s": 11, "Au 5d": 8, "the rest": 8}, "states_at_the_fermi_level_per_eV_per_atom_of_its_element": {"Ca 3d": 0.22, "Au 5d": 0.085, "Ge 4s": 0.06, "Ge 4p": 0.29}}, "structure": {"cell": {"a": 4.402, "b": 18.97, "c": 4.099}, "sites": [["Ca", "4c", 0, 0.1013, 0.25], ["Au", "4c", 0, 0.3342, 0.25], ["Ge", "4c", 0, 0.4644, 0.25], ["Ge", "4c", 0, 0.7542, 0.25]], "relaxed_in": "r²SCAN", "starting_structure": "a calculated one from the Alexandria database"}, "ground_state": {"method": "r²SCAN", "program": "our DFT code", "energy_above_hull_meV_per_atom": 104, "magnetic_order": "none"}, "notes_on_the_results": {"notes": ["Within 1.5 eV of the Fermi level the density of states, per eV and atom and averaged over about 0.1 eV, is highest (0.53) at −1.40 eV. Within 1.5 eV of the Fermi level it is lowest (0.17) at +0.75 eV."]}, "run_times": {"this_property": ["Our DFT code, r²SCAN single point with density of states, 2 runs (8 atoms, 576 k-points, 3,600-point k-mesh for the density of states): 25 to 32 s each on 16 vCPUs (AMD EPYC).", "Of these, the runs added for the analysis of the shells (methods run: r²SCAN) used 6.7 vCPU-minutes.", "Of these, the runs added for the analysis of the Fermi level (methods run: r²SCAN) used 8.5 vCPU-minutes.", "A calculation may also rest on runs that weren't added for it."]}}